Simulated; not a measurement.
{"formula": "Sc5Mg2Ni2Cu", "space_group": "P4/mbm", "property": "plasma frequency and Fermi velocity", "method": {"name": "r²SCAN", "program": "The DFT code and BoltzTraP2 26.3.1", "known_error": "In our tests on 28 metals, its plasma frequencies missed the measured ones by 13% in the median and were mostly too high, most of all in the magnets Fe and FeSn, at 1.7 and 2.6 times the measured."}, "notes": ["BoltzTraP2 interpolated the bands from 959 irreducible k-points. The sums over the Fermi surface are at 300 K, without spin–orbit coupling. The plasma frequency is Drude's, unscreened. All electrons are taken to have one mean free path λ, which isn't calculated. Correlations that make electrons heavier are left out."], "structure": {"cell": {"a": 10.918, "c": 3.266}, "sites": [["Sc", "2c", 0, 0.5, 0.5], ["Sc", "8j", 0.0682, 0.2, 0.5], ["Mg", "4g", 0.1757, 0.6757, 0], ["Ni", "4g", 0.3686, 0.8686, 0], ["Cu", "2a", 0, 0, 0]], "relaxed_in": "r²SCAN", "starting_structure": "a calculated one from the Alexandria database"}, "values": {"plasma_frequency_eV": 2.71, "rms_fermi_velocity_1e5_m_per_s": 2.98, "resistivity_times_mean_free_path_1e-16_ohm_m2": 22.2, "lowest_plasma_frequency_eV": 2.22, "highest_plasma_frequency_eV": 3.49, "resistivity_times_mean_free_path_along_best_axis_1e-16_ohm_m2": 16.3, "resistivity_times_mean_free_path_along_worst_axis_1e-16_ohm_m2": 27.1}, "ground_state": {"method": "r²SCAN", "program": "dft", "energy_above_hull_meV_per_atom": 15, "magnetic_order": "none"}, "notes_on_the_results": {"notes": ["The plasma frequency is 2.22 eV in the ab plane and 3.49 along c, with a root mean square of 2.71. On their own k-mesh, these sums have 0.62 states per eV and atom at the Fermi level.", "The resistivity times λ is 27.1 × 10⁻¹⁶ Ω m² in the ab plane and 16.3 along c, with a harmonic mean of 22.2."]}, "run_times": {"this_property": ["r²SCAN single point with band energies, 10 runs (20 atoms, 108 k-points): from 15 s (bands at 72 k-points) to 79 s (bands at 320 k-points) on 16 vCPUs, summing to 7.9 min.", "BoltzTraP2, band interpolation and Boltzmann transport, 5 runs (20 atoms, 14 bands): from 4 s (33 irreducible k-points) to 15 s (959 irreducible k-points) on 4 vCPUs (AMD EPYC), summing to 36 s.", "Together these used 2.1 vCPU-hours."]}}